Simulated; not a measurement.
{"formula": "BaSrAg2S2F2", "space_group": "P4mm", "property": "Bader charges", "method": {"name": "r²SCAN, with Bader's analysis of the density", "program": "our DFT code", "known_error": "In our tests on over 100 crystals, our DFT code's and VASP's mean charges of an element differed by 0.01 e in the median, and by about 0.3 e at most, in perchlorates, where our DFT code's match a calculation with all the electrons."}, "notes": ["A Bader charge is not an oxidation state: in a salt it's usually smaller, and in an alloy it also counts how the atoms share the space.", "Our own script averages the atoms' charges, and gives any maximum of the density on a bond between two like atoms of a non-metal or metalloid to those atoms.", "The remaining notes are on the crystal's structure and ground state.", "r²SCAN puts Cu's and Ag's filled d levels too high, so such a compound's gap is typically 0.6 to 1.1 eV too narrow, and can close."], "structure": {"cell": {"a": 4.155, "c": 9.253}, "sites": [["Ag", "2c", 0.5, 0, 0], ["Ba", "1a", 0, 0, 0.3447], ["Sr", "1b", 0.5, 0.5, 0.666], ["S", "1a", 0, 0, 0.8176], ["S", "1b", 0.5, 0.5, 0.1862], ["F", "2c", 0.5, 0, 0.5192]], "relaxed_in": "r²SCAN", "starting_structure": "a calculated one from the Open Quantum Materials Database"}, "values": {"mean_charges_e": {"Ag": 0.3, "Ba": 1.59, "Sr": 1.65, "S": -1.07, "F": -0.86}, "mean_basin_volumes_Å3": {"Ag": 18.8, "Ba": 23.7, "Sr": 17.5, "S": 26.2, "F": 14.3}}, "ground_state": {"method": "r²SCAN", "program": "our DFT code", "energy_above_hull_meV_per_atom": 6, "magnetic_order": "none"}, "run_times": {"this_property": ["Our DFT code, r²SCAN single point with Bader charges (8 atoms, 256 k-points): 13 s on 4 vCPUs (AMD EPYC)."]}}